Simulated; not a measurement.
{"formula": "ZrTi2Ni3PdAs4", "space_group": "Pm", "property": "orbital make-up of the electronic states", "method": {"name": "r²SCAN, with Löwdin's projections of the states", "program": "our DFT code", "known_error": "In our tests on 61 crystals, our DFT code and VASP agreed within 0.05 eV on a centre and 1 point on a share nine times in ten, but another choice of orbitals often changes a share by 10 to 60% of itself, and typically moves a centre by 0.1 eV, or by 0.3 for an early metal's d and 0.7 for a metal's p."}, "notes": ["Our DFT code projects the states on free atoms' orbitals, made orthogonal by Löwdin's method, and our own script averages over energy, so counts and shares are approximate.", "A shell's centre is the mean energy of the middle 80% of its filled states, over all its element's atoms, and its marks are the means around their 10% and 90% points. Its count includes its share of the bonds, so a formally empty shell has one too.", "Energies are from the Fermi level, and states are counted down to −12 eV, or −17 for Zr 4d, Ti 3d, As 4s and As 4p. A shell may have gaps between its marks, so its centre is a mean and needn't be a level. Weight in a distant band can pull a mark far out, and the centre too.", "Densities of states are of both spins, and are converged to about 5%, except beside narrow peaks and in dips. Those at the Fermi level are averaged over about 0.1 eV, so beside a steep edge they take in its tail.", "The rest of the states lies in shells that aren't named, such as most elements' outer s, or in no orbital, as between the atoms. Most metals' empty p shells aren't projected on, so their neighbours' counts and shares take in part of that weight."], "structure": {"cell": {"a": 6.363, "b": 3.734, "c": 7.238, "beta": 90.73}, "sites": [["Zr", "1a", 0, 0, 0], ["Ti", "1a", 0.4912, 0, 0.1287], ["Ti", "1b", 0.9324, 0.5, 0.6192], ["Ni", "1a", 0.0906, 0, 0.373], ["Ni", "1b", 0.3081, 0.5, 0.8742], ["Ni", "1b", 0.845, 0.5, 0.257], ["Pd", "1a", 0.6024, 0, 0.7365], ["As", "1a", 0.2143, 0, 0.6773], ["As", "1a", 0.7108, 0, 0.4158], ["As", "1b", 0.2271, 0.5, 0.2113], ["As", "1b", 0.6961, 0.5, 0.9489]], "relaxed_in": "r²SCAN", "starting_structure": "a calculated one from the Open Quantum Materials Database"}, "values": {"filled_shells": {"Zr 4d": {"electrons_per_atom": 3.2, "centre_eV": -3.1, "lower_mark_eV": null, "upper_mark_eV": -0.7}, "Ti 3d": {"electrons_per_atom": 2.9, "centre_eV": -2.29, "lower_mark_eV": -6.1, "upper_mark_eV": -0.5}, "Ni 3d": {"electrons_per_atom": 8.9, "centre_eV": -2.27, "lower_mark_eV": -4.1, "upper_mark_eV": -1.0}, "Pd 4d": {"electrons_per_atom": 9.2, "centre_eV": -3.84, "lower_mark_eV": -5.7, "upper_mark_eV": -1.7}, "As 4s": {"electrons_per_atom": 1.6, "centre_eV": -12.21, "lower_mark_eV": -13.0, "upper_mark_eV": -8.3}, "As 4p": {"electrons_per_atom": 3.8, "centre_eV": -4.36, "lower_mark_eV": -6.4, "upper_mark_eV": -1.4}}, "states_at_the_fermi_level_per_eV_per_atom": 0.16, "mean_states_per_eV_per_atom_in_ranges_from_the_fermi_level": {"−1.5 to 0 eV": 0.67, "−0.3 to 0 eV": 0.18, "0 to 0.3 eV": 0.56, "0 to 1.5 eV": 0.72}, "shares_at_the_fermi_level_percent": {"Ti 3d": 41, "Ni 3d": 26, "As 4p": 14, "Zr 4d": 10, "Pd 4d": 4, "As 4s": 1, "the rest": 5}, "states_at_the_fermi_level_per_eV_per_atom_of_its_element": {"Zr 4d": 0.18, "Ti 3d": 0.36, "Ni 3d": 0.16, "Pd 4d": 0.065, "As 4s": 0.003, "As 4p": 0.063}}, "ground_state": {"method": "r²SCAN", "program": "our DFT code", "energy_above_hull_meV_per_atom": 35, "magnetic_order": "none"}, "notes_on_the_results": {"notes": ["Part of Zr 4d lies far down, among the s bands, which pull its lower mark down to −8.0 eV, so that isn't given as a value.", "Within 1.5 eV of the Fermi level the density of states, per eV and atom and averaged over about 0.1 eV, is highest (1.13) at −0.65 eV. Within 1.5 eV of the Fermi level it is lowest (0.15) at −0.05 eV."]}, "run_times": {"this_property": ["Our DFT code, r²SCAN single point with density of states (11 atoms, 300 k-points, 1,782-point k-mesh for the density of states): 89 s on 16 vCPUs (AMD EPYC)."]}}